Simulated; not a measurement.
{"what": "One Ar atom of 25 eV hits bare Cu(111), along the normal, as an ion from a plasma would", "aimed_at": "point 1 of an evenly scattered sequence", "series": "Other records change one of the energy, the projectile, the angle, the aim and the surface.", "method": "Born–Oppenheimer dynamics on r²SCAN forces from plane-wave PAW DFT in VASP, at a cutoff of 400 eV, with the PAW files Cu and Ar_GW, the Γ point, Gaussian smearing of 0.2 eV and no dipole correction. Our script moved the atoms by velocity Verlet, with a varying time step. The slab was relaxed in r²SCAN, to forces of 0.03 eV/Å, and starts at rest, with no thermal or zero-point motion. The Ar arrives as a neutral atom with 25 eV far from the surface, and stands for an ion that has been neutralised on its way in. The atoms at the slab's back are on weak springs, with friction and a mass of at least 16 daltons, so that they take up the shock as a deep solid would. Atoms over 5.2 Å to the side of the first contact have a weaker friction, which takes up what would have spread sideways, unless the projectile has touched them or they're off their sites. Spin-polarised states are tried as atoms come loose, but only for H and for those with two or more unpaired electrons when free, and not always for fast ones, which can be taken out from 1 Å beyond a bond's length. If a trial's state is lower, and the atom or group that gains the moment is loose, that gets the difference back as motion, having been pulled back by too high a state. Otherwise the difference is lost. Whatever comes clear of the slab is taken out of the cell, and its energy is corrected for the rest of its way by calculating it and the slab apart. The run ends 60 fs after the last atom had 1 eV or was on its way out, or at a limit of time or steps. It goes on for up to 510 fs after the hardest collision while a halogen, or a projectile heavier than He, is driven in and most of the energy is potential, since it may then rebound. This one first stopped at 185 fs, and was continued in case a displaced atom had been slow only at its turning point. If a bond has changed, an atom other than H is over 2 Å from its place, or the slab has gained or lost an atom, it's then relaxed with its back held, which is a sudden quench.", "surface": "The slab was cut from the bulk crystal, with 5 atomic layers. The lowest 2 are held at the bulk's places. For this impact it was repeated sideways, to 2.58 times the area. The cell is Cu₁₅₅, over 170 Å², and 8.2 Å thick. Here only 31 atoms count as its back, and the rest are free.", "known_errors": "This is one trajectory, and no yield or mean. The first collision changes smoothly with the aim and the energy, but what leaves and what damage stays can change wholly with a shift of a few tenths of an Å, as a real surface's vibrations would bring. The surface is undamaged, where one under a plasma is soon disordered. The electrons stay in their ground state, so an ion's neutralisation energy and any heating of the electrons are left out. Along the part of its path that lies no more than 1 Å outside the slab, Lindhard and Scharff's formula puts the projectile's loss to them at 0.3 eV (1% of its energy), which is only a rough guide for so slow an atom. The usual cells' sizes and frictions were tested with the learned potential NEP89 and a ZBL repulsion, on 780 impacts of Ar at 25 to 75 eV on 13 surfaces, against cells of about 800 to 1,500 atoms, which for the amorphous ones were wider but no deeper. The projectile's fate was the same in 97%, and the energy that it kept differed by a mean 0.4% of the impact's. Where either cell lost an atom off its top, both lost as many in about 70%. The counts of broken bonds differed by 28% of their mean. In r²SCAN this method passed our check against measured scattering and trapping of noble gases on Pt and W, which doesn't test damage or sputtering. For Xe of 4 to 14 eV on Pt(111), the 89 of 96 trajectories that left at the measured angles lost a mean 47% of their energy, against 53% measured at 800 K (Rettner, Barker and Bethune, Phys. Rev. Lett. 67, 2183 (1991), read off a later replot). Their mean error was 11% of the loss, and 34% of its larger changes, of which 94% had the right sign. That met the mark that we had set beforehand. Of He atoms of 8, 15 and 25 eV on W(100), in a narrower cell of 64 atoms with the c(2×2) reconstruction, 0 of 32, 4 of 32, 9 of 32 weren't reflected, which a thin slab and a short run overstate, against 1%, 6%, 20% measured (van Gorkum and Kornelsen, Radiat. Eff. 52, 25 (1980)). That met the mark that we had set beforehand.", "depths": "Depths count down from the host's top, which is the highest atom of its own elements in the slab at rest, outside any loose molecule, and are negative above that. Bonds are judged by distance.", "first_atoms_near_the_line_of_flight_in_r²SCAN": [{"atom": "Cu", "depth_Å": 0.0, "off_the_line_by_Å": 0.71, "bonded_to": "9 Cu", "its_shortest_bond_Å": 2.51, "Bader_charge_e": -0.03}, {"atom": "Cu", "depth_Å": 0.0, "off_the_line_by_Å": 1.9, "bonded_to": "9 Cu", "its_shortest_bond_Å": 2.51, "Bader_charge_e": -0.03}, {"atom": "Cu", "depth_Å": 0.0, "off_the_line_by_Å": 1.96, "bonded_to": "9 Cu", "its_shortest_bond_Å": 2.51, "Bader_charge_e": -0.03}, {"atom": "Cu", "depth_Å": 2.08, "off_the_line_by_Å": 0.74, "bonded_to": "12 Cu", "its_shortest_bond_Å": 2.51, "Bader_charge_e": 0.03}], "outcome_in_r²SCAN": "The Ar is reflected, and keeps 5.26 eV (21.0% of its energy). Nothing else leaves within 542 fs. No bond is left broken or new.", "the_trajectory_in_r²SCAN": {"fs": 542, "steps": 132, "the_projectile's_greatest_depth_Å": -0.9, "its_closest_approaches_Å": {"Cu": 1.45}, "what_came_clear": [{"what": "Ar", "through": "the top", "clear_after_fs": 124, "kinetic_energy_far_away_eV": 5.26, "degrees_from_the_normal": 28, "turned_by_degrees": 152, "cost_of_the_rest_of_its_way_when_taken_out_eV": 0.02}], "greatest_kinetic_energy_of_one_of_the_slab's_atoms_eV": {"Cu": {"in_the_trajectory": 12.65, "from_a_head-on_collision_of_two_free_atoms": 23.7}}, "where_the_energy_is_at_the_end_eV": {"the_motion_of_all_that_left": 5.26, "the_motion_of_all_that_stayed": 4.38, "potential_energy": 4.22, "taken_up_by_friction": 11.4, "lost_by_the_total's_error": -0.25}, "some_steps": {"columns": ["fs", "the projectile's depth, Å", "its kinetic energy, eV", "its nearest atom, Å", "the slab's kinetic energy, eV", "the potential energy, eV"], "rows": [[1.2, -3.92, 25.02, "Cu 3.99", 0.0, -0.03], [7.1, -3.27, 24.98, "Cu 3.35", 0.0, -0.02], [13.0, -2.62, 24.75, "Cu 2.72", 0.0, 0.19], [19.0, -1.97, 23.55, "Cu 2.10", 0.01, 1.36], [25.4, -1.33, 15.37, "Cu 1.55", 0.58, 8.92], [28.6, -1.1, 7.57, "Cu 1.45", 3.6, 13.87], [38.0, -0.9, 4.52, "Cu 1.88", 13.19, 7.18], [52.6, -1.11, 3.59, "Cu 2.00", 11.35, 9.96], [67.2, -1.64, 4.74, "Cu 2.53", 11.3, 8.82], [80.5, -2.21, 5.14, "Cu 3.03", 8.5, 11.22], [106.3, -3.35, 5.28, "Cu 3.74", 6.83, 12.59], [119.2, -3.92, 5.29, "Cu 4.20", 6.27, 12.82], [161.2, null, null, null, 5.43, 11.53], [541.6, null, null, null, 4.37, 4.22]]}}, "the_hardest_collision": {"about": "The step with the greatest force on the projectile, before anything had left. Its potential energy counts from the slab at rest and the projectile far away, and is a single point in each method on r²SCAN's structures. ", "fs": 28.6, "depth_Å": -1.1, "nearest_atom": "Cu", "distance_Å": 1.45, "r²SCAN_force_eV_per_Å": 51.7, "the_projectile's_kinetic_energy_eV": 7.57, "potential_energy_eV": {"r²SCAN": 13.87, "r²SCAN+rVV10": 13.66, "PBEsol": 13.22, "RPBE": 14.94}, "the_methods'_spread": "1.72 eV, which is 7% of the impact's energy"}, "starting_structure": {"about": "36 atoms at and beneath the first contact, relaxed in r²SCAN. All places are in Cartesian Å, with x and y from the aim, and z from the host's top. The line of flight crosses x = y = 0 at z = 2.00.", "cell": [[13.081, 5.035, 0.0], [-10.901, 8.811, 0.0], [0.0, 0.0, 22.2]], "atoms": ["Cu -0.71 -0.04 0.00", "Cu 1.46 1.22 0.00", "Cu 1.47 -1.31 0.00", "Cu -0.72 2.47 0.00", "Cu -0.72 -2.56 0.00", "Cu -2.90 1.22 0.00", "Cu -2.89 -1.30 0.00", "Cu 3.65 -0.04 0.00", "Cu 1.47 3.74 0.00", "Cu 1.47 -3.82 0.00", "Cu 3.65 2.48 0.00", "Cu 3.65 -2.56 0.00", "Cu -2.90 3.74 0.00", "Cu -2.89 -3.82 0.00", "Cu -0.71 4.99 0.00", "Cu -5.08 -0.04 0.00", "Cu -0.71 -5.07 0.00", "Cu 0.74 -0.04 -2.08", "Cu -1.44 1.22 -2.08", "Cu -1.44 -1.30 -2.08", "Cu 0.74 2.48 -2.08", "Cu 0.74 -2.56 -2.08", "Cu 2.92 1.22 -2.08", "Cu 2.92 -1.30 -2.08", "Cu -3.61 -0.04 -2.08", "Cu -1.44 3.74 -2.08", "Cu -1.44 -3.82 -2.08", "Cu -3.62 2.47 -2.08", "Cu -3.63 -2.56 -2.08", "Cu 2.92 3.74 -2.08", "Cu 2.92 -3.82 -2.08", "Cu 0.01 1.22 -4.16", "Cu 0.01 -1.30 -4.15", "Cu -2.17 -0.04 -4.16", "Cu 2.20 -0.04 -4.16", "Cu -2.16 2.48 -4.16"]}, "run_times": ["r²SCAN relaxation in VASP (155 atoms): 2,697 s on 32 vCPUs (Intel Xeon).", "single points of a free atom or molecule in VASP, in several spin states (r²SCAN) (1 atoms): 32 s on 16 vCPUs (AMD EPYC).", "a leg of a r²SCAN trajectory in VASP, 2 runs (156 atoms): 11,322 to 11,857 s each on 32 vCPUs (AMD EPYC, Intel Xeon).", "r²SCAN relaxation in VASP, after an impact (155 atoms): 5,161 s on 32 vCPUs (AMD EPYC).", "single points in VASP (r²SCAN, r²SCAN+rVV10, PBEsol, RPBE), 2 runs (155 to 156 atoms): 1,386 to 1,470 s each on 32 vCPUs (AMD EPYC).", "single points of a free atom or molecule in VASP, in several spin states (r²SCAN, r²SCAN+rVV10, PBEsol, RPBE) (1 atoms): 54 s on 16 vCPUs (AMD EPYC).", "r²SCAN single point in VASP, with Bader's charges by critic2 (155 atoms): 992 s on 32 vCPUs (Intel Xeon)."]}